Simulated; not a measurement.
{"formula": "DyMoO4F", "space_group": "P2_1/c", "property": "effective masses", "method": {"name": "r²SCAN without spin–orbit coupling or phonons, as the bare bands' conductivity masses, averaged over each edge's carriers at 300 K", "program": "Our DFT code and BoltzTraP2 26.3.1"}, "notes": ["A carrier's mass is the harmonic mean over directions.", "The distance to the next band is the least at one k-point, among the states within 0.1 eV of the edge.", "Real 4f levels, which are left out, can lie within the gap, and then take the place of a band edge.", "Coordinates of k are in the reciprocal axes of the conventional cell.", "The remaining notes are on the crystal's structure and ground state.", "Dy is calculated as trivalent, with its 4f electrons held in the core, so their moment and levels are left out. Its PAW file is pslibrary's, regenerated with an added f projector that was set by agreement with VASP.", "The gap in r²SCAN is usually too narrow, but the 4f levels that are left out, above all Pr's and Tb's, can really lie inside a wide gap, and make the real one narrower still."], "caution": "Some of these results are doubtful; see the notes after them.", "values": {"electron_mass_mₑ": 3.8, "electron_masses_by_direction_mₑ": {"along a": 2.5, "normal to the ab plane": 2.9, "along b": 22}, "electron_density_of_states_mass_mₑ": 6.1, "effective_density_of_conduction_states_at_300_K_per_cm3": 3.8e+20, "conduction_bottom_at": "zone-boundary point k = (0, 0.5, 0.5)", "distance_to_the_next_conduction_band_eV": 0.0, "hole_mass_mₑ": 3.5, "hole_masses_by_direction_mₑ": {"at 20° from [101]": 2.2, "along b": 2.8, "at 5° from [10−1]": 24}, "hole_density_of_states_mass_mₑ": 4.5, "effective_density_of_valence_states_at_300_K_per_cm3": 2.4e+20, "valence_top_at": "zone-boundary point k = (0.5, 0, 0)", "distance_to_the_next_valence_band_eV": 0.02}, "structure": {"cell": {"a": 5.197, "b": 12.27, "c": 6.642, "beta": 113.11}, "sites": [["Dy", "4e", 0.1386, 0.0513, 0.3003], ["Mo", "4e", 0.4221, 0.1434, 0.8707], ["O", "4e", 0.1922, 0.0655, 0.9618], ["O", "4e", 0.2627, 0.6535, 0.4064], ["O", "4e", 0.308, 0.2234, 0.2939], ["O", "4e", 0.4959, 0.0692, 0.6638], ["F", "4e", 0.0443, 0.5986, 0.9622]], "relaxed_in": "r²SCAN", "starting_structure": "a calculated one from the Materials Project"}, "ground_state": {"method": "r²SCAN", "program": "our DFT code", "energy_above_hull_meV_per_atom": 0, "magnetic_order_without_4f_moments": "none"}, "notes_on_the_results": {"notes": ["Two bands meet at the conduction bottom."], "on_the_method": {"known_error": "We have no test on bands as narrow as its electrons' and holes', whose masses depend strongly on the functional, and whose real carriers often hop as small polarons."}}, "run_times": {"this_property": ["Our DFT code, r²SCAN single point with band energies, 5 runs (28 atoms, 24 k-points): from 15 s (bands at 54 k-points) to 34 s (bands at 250 k-points) on 16 vCPUs (AMD EPYC), summing to 2.4 min.", "Our DFT code, r²SCAN single point with band energies (28 atoms, 24 k-points, bands at 1 k-point): 16 s on 4 vCPUs (AMD EPYC).", "BoltzTraP2, band interpolation and Boltzmann transport (28 atoms, 16 bands, 546 irreducible k-points): 7 s on 4 vCPUs (AMD EPYC).", "Together these used 39 vCPU-minutes."]}}